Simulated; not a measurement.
{"formula": "Hg(AsF6)Br", "space_group": "P1", "property": "band gap", "method": {"name": "HSE06, without phonons or spin–orbit coupling, but for the values that name the coupling", "program": "dft", "known_error": "In our tests on 150 semiconductors to which it gave 1 to 4 eV, HSE06 missed the measured gap by 0.3 eV on average, and was up to about 1 eV too narrow in ionic ones."}, "notes": ["The change that spin–orbit coupling makes to the gap is from HSE06 made self-consistent with it.", "Coordinates of k are in the reciprocal axes of the conventional cell."], "structure": {"cell": {"a": 4.637, "b": 5.338, "c": 5.906, "alpha": 93.18, "beta": 89.72, "gamma": 100.27}, "sites": [["Hg", "1a", 0, 0, 0], ["As", "1a", 0.9857, 0.4416, 0.6173], ["Br", "1a", 0.4847, 0.9215, 0.1625], ["F", "1a", 0.1316, 0.3633, 0.3584], ["F", "1a", 0.1936, 0.7472, 0.6295], ["F", "1a", 0.2665, 0.3303, 0.7605], ["F", "1a", 0.7074, 0.5467, 0.4842], ["F", "1a", 0.7846, 0.1314, 0.6291], ["F", "1a", 0.8455, 0.511, 0.887]], "relaxed_in": "r²SCAN+rVV10", "starting_structure": "a calculated one from the Alexandria database"}, "values": {"band_gap_eV": 3.08, "gap_type": "indirect", "valence_top_at": "zone-boundary point k = (0.5, 0, 0)", "conduction_bottom_at": "Γ", "least_direct_gap_eV": 3.34, "least_direct_gap_at": "Γ", "band_gap_with_spin_orbit_eV": 3.05, "least_direct_gap_with_spin_orbit_eV": 3.26}, "ground_state": {"method": "r²SCAN+rVV10", "program": "dft", "energy_above_hull_meV_per_atom": 0, "band_gap_eV": 2.17, "band_gap_with_spin_orbit_eV": 2.15, "magnetic_order": "none"}, "run_times": {"this_property": ["HSE06 single point with band energies (9 atoms, 60 k-points, bands at 6 k-points): 13 s on 16 vCPUs (AMD EPYC).", "HSE06 single point (9 atoms, 24 k-points): 7 s on 16 vCPUs (AMD EPYC).", "HSE06+SOC single point (9 atoms, 24 k-points): 34 s on 16 vCPUs (AMD EPYC).", "Together these used 14 vCPU-minutes."]}}